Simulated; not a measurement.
{"formula": "Mn2TiTe6", "space_group": "C2/m", "property": "one free layer's structure and bands, and the energy to peel it off the crystal", "method": {"name": "r²SCAN+rVV10", "program": "dft", "known_error": "Layers with moments or a Hubbard U are all but untested against measurement, and in our tests of r²SCAN+rVV10 on others its exfoliation energies lay within the wide scatter of measurements for three crystals and 35% under the one measurement for a fourth, and of gapless layers only graphene has been compared, whose work function it put 0.3 eV too low."}, "notes": ["The layer's values leave out spin–orbit coupling.", "The free layer keeps the order of spins that it has within the crystal, and no other was tried.", "r²SCAN can give a metal moments that the real one lacks, so the layer's may be false, and so may the bands that it has with them.", "The shortest contact between the crystal's layers is Te–Te.", "The layer was relaxed with about 14 Å of vacuum between its images, keeping its symmetry, and wasn't tested for distortions or unstable vibrations. Its cell is converged to about 0.3% by its stress, with any steps made between relaxations in fixed cells.", "The space group and the ground state are the bulk crystal's, as are the sizes of the errors in the later notes, though their warnings about the method hold for the layer too.", "The remaining notes are on the crystal's structure and ground state.", "r²SCAN+rVV10 can give a metal moments that are too large, or that the real one lacks, and can choose the wrong order."], "caution": "Some of these results are doubtful; see the notes after them.", "structure": {"free_layer": {"layer_group_in_its_standard_setting": "c2/m11", "cell": {"a": 3.787, "b": 9.968, "gamma": 100.95}, "columns": ["element", "x", "y", "height_Å", "moment_within_its_sphere_μB"], "atoms": [["Mn", 0.336, 0.6719, -0.014, 3.49], ["Mn", 0.664, 0.3281, 0.014, 3.49], ["Ti", 0.0, 0.0, 0.0, 0.26], ["Te", 0.5572, 0.1143, -1.688, -0.08], ["Te", 0.8873, 0.7746, -1.661, -0.1], ["Te", 0.2227, 0.4454, -1.528, -0.21], ["Te", 0.7773, 0.5546, 1.528, -0.21], ["Te", 0.1127, 0.2254, 1.661, -0.1], ["Te", 0.4428, 0.8857, 1.688, -0.08]], "relaxed_in": "r²SCAN+rVV10"}, "bulk_crystal": {"cell": {"a": 17.125, "b": 3.82, "c": 7.873, "beta": 106.31}, "sites": [["Mn", "4i", 0.3361, 0, 0.6719], ["Ti", "2a", 0, 0, 0], ["Te", "4i", 0.167, 0, 0.085], ["Te", "4i", 0.1715, 0, 0.5767], ["Te", "4i", 0.5008, 0, 0.7461]], "relaxed_in": "r²SCAN+rVV10", "starting_structure": "a guess, made by putting other elements into another crystal's structure, and relaxing or resizing it with learned potentials"}}, "values": {"exfoliation_energy_meV_per_Å2": 20.6, "exfoliation_energy_meV_per_atom": 86, "exfoliation_energy_from_a_better_stacking_meV_per_Å2": 22.5, "layer_band_gap_eV": 0.0, "layer_states_at_fermi_level_per_eV_per_atom": 0.45, "layer_work_function_eV": 4.86, "layer_magnetic_order": "ferromagnetic", "layer_net_moment_μB_per_formula_unit": 6.3, "layer_thickness_between_outermost_nuclei_Å": 3.38, "layer_strain_when_freed_percent": -0.9, "layer_spacing_in_the_crystal_Å": 6.55, "shortest_contact_between_layers_Å": 3.87}, "ground_state": {"method": "r²SCAN+rVV10", "program": "dft", "energy_above_hull_meV_per_atom": 29, "magnetic_order": "ferromagnetic"}, "notes_on_the_results": {"notes": ["By an estimate from runs of rigid layers, the crystal would gain 1.9 meV/Å² by sliding its layers to another stacking."]}, "run_times": {"this_property": ["r²SCAN+rVV10 single point, 11 runs (9 atoms, spin-polarised): from 24 s (90 k-points, cell with vacuum) to 1.7 min (900 k-points) on 16 vCPUs (AMD EPYC), summing to 14 min.", "r²SCAN+rVV10 relaxation in a fixed cell, 5 runs (9 atoms, 90 k-points, spin-polarised, cell with vacuum): from 36 s (5 steps) to 47 s (4 steps) on 16 vCPUs (AMD EPYC), summing to 3.4 min.", "r²SCAN+rVV10 single point with band energies (9 atoms, 90 k-points, bands at 96 k-points, spin-polarised, cell with vacuum): 52 s on 16 vCPUs (AMD EPYC).", "Together these used 4.9 vCPU-hours."]}}